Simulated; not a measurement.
{"material": "amorphous B₀.₈Hf₀.₂O₁.₆ on 4H-SiC", "family": "amorphous insulators on GaN and silicon carbide", "design": {"channel": "4H-SiC", "host": "B", "guest": "Hf", "share": 0.2, "nitrogen": 0}, "what": "one periodic stack of amorphous B₀.₈Hf₀.₂O₁.₆ and 4H-SiC(0001), with two interfaces", "formula": "Hf9B36C120H24O84Si120", "method": "Quenched from the melt with the learned potential PET-MAD, and partly relaxed in r²SCAN with the channel's inner planes held. The barriers use this stack's line-up, HSE06 edges for the channel, and dielectric-dependent PBE0 edges for the vibrating glass. The channel is two mirrored halves, whose backs are capped with hydrogen and face each other across a gap.", "check_against_measurements": {"summary": "Barriers for holes were compared with 18 photoemission values from three groups, mostly of simple oxides on GaN. A change of insulator within one group's values was 0.63 eV off, against 1.03 eV for predicting no change, but among the metal oxides alone it was hardly better than predicting no change. Barriers for electrons failed the same check (1.6 eV off, no better than no change), and oxynitrides, the interface's own dipole and the other properties are unchecked.", "properties": {"barrier for holes": {"bar": "missed, with an error in a change of 0.63 eV, where 0.5 was allowed and predicting no change gives 1.03", "least_change_taken_as_resolved": "0.65 eV"}}, "failed": {"barrier for electrons": "an error in a change of 1.63 eV, against a bar of 0.50 and 1.60 for predicting no change"}}, "known_limit": "Against 12 measured cases on GaN and SiC, ten of this method's conduction edges were within about 0.8 eV, as often high as low. MgO's was about 3 eV too low, and that of an oxide of Al and Ti 1.5 eV too high. So a change in the barrier for electrons between insulators was no better than predicting none.", "caveats": ["By our own rule, a cell is partly crystallised if its cations' strongest Bragg peak is over half a perfect crystal's. Glassy ones have 0.15 to 0.4 of it, and some lie between.", "The hybrid's gaps of these glasses can miss those of real films by about 2 eV either way. Silica's is 9.9 eV against a measured 8.9 (Afanas'ev and Stesmans, 2000), and MgO's barriers on GaN are 2.3 eV for holes and 0.1 for electrons, against a measured 1.2 and 2.8 (Supardan and colleagues, 2019)."], "quench_ps": 13.8, "partly_crystallised": false, "strongest_bragg_peak_of_the_cations": 0.209, "barriers_ev": {"electrons": 2.097, "holes": 3.803}, "r2scan_gap_at_one_k_point_ev": 2.842, "largest_force_left_ev_angstrom": 0.152, "structure_from_learned_potential": {"lattice_angstrom": [[9.228, 5.328, 0.0], [-9.228, 5.328, 0.0], [0.0, 0.0, 47.189]], "sites_fractional": [["Si", 0.0055, 0.5017, 0.581], ["Si", 0.1576, 0.8314, 0.5815], ["Si", 0.9974, 0.999, 0.5796], ["Si", 0.1676, 0.333, 0.5806], ["Si", 0.329, 0.6644, 0.5782], ["Si", 0.3275, 0.1657, 0.5828], ["Si", 0.505, 0.5027, 0.5825], ["Si", 0.6606, 0.8347, 0.5807], ["Si", 0.4981, 0.9952, 0.5809], ["Si", 0.6646, 0.3285, 0.5827], ["Si", 0.8362, 0.6675, 0.5789], ["Si", 0.833, 0.1662, 0.5805], ["C", 0.1639, 0.6688, 0.5665], ["C", 0.3301, 0.9983, 0.5695], ["C", 0.1649, 0.1663, 0.5667], ["C", 0.3363, 0.4992, 0.5677], ["C", 0.4957, 0.8307, 0.566], ["C", 0.4995, 0.3325, 0.5693], ["C", 0.6677, 0.6689, 0.5682], ["C", 0.8299, 0.9988, 0.5672], ["C", 0.6646, 0.1647, 0.5678], ["C", 0.8329, 0.4959, 0.5686], ["C", 0.9984, 0.8339, 0.5658], ["C", 0.0006, 0.334, 0.5676], ["Si", 0.1658, 0.6675, 0.527], ["Si", 0.3324, 0.9996, 0.5284], ["Si", 0.1666, 0.1668, 0.5274], ["Si", 0.3344, 0.4994, 0.5276], ["Si", 0.4993, 0.8331, 0.5268], ["Si", 0.4997, 0.3331, 0.5284], ["Si", 0.6665, 0.6672, 0.5277], ["Si", 0.8326, 0.9998, 0.5274], ["Si", 0.6662, 0.1666, 0.5277], ["Si", 0.8331, 0.4985, 0.5279], ["Si", 0.0002, 0.8337, 0.5267], ["Si", 0.0001, 0.3334, 0.5275], ["C", 0.1667, 0.5, 0.5142], ["C", 0.3333, 0.8333, 0.5142], ["C", 0.1667, 1.0, 0.5142], ["C", 0.3333, 0.3333, 0.5142], ["C", 0.5, 0.6667, 0.5142], ["C", 0.5, 0.1667, 0.5142], ["C", 0.6667, 0.5, 0.5142], ["C", 0.8333, 0.8333, 0.5142], ["C", 0.6667, 1.0, 0.5142], ["C", 0.8333, 0.3333, 0.5142], ["C", 0.0, 0.6667, 0.5142], ["C", 0.0, 0.1667, 0.5142], ["Si", 0.1667, 0.5, 0.474], ["Si", 0.3333, 0.8333, 0.474], ["Si", 0.1667, 1.0, 0.474], ["Si", 0.3333, 0.3333, 0.474], ["Si", 0.5, 0.6667, 0.474], ["Si", 0.5, 0.1667, 0.474], ["Si", 0.6667, 0.5, 0.474], ["Si", 0.8333, 0.8333, 0.474], ["Si", 0.6667, 1.0, 0.474], ["Si", 0.8333, 0.3333, 0.474], ["Si", 0.0, 0.6667, 0.474], ["Si", 0.0, 0.1667, 0.474], ["C", 0.1667, 0.6667, 0.4607], ["C", 0.3333, 0.0, 0.4607], ["C", 0.1667, 0.1667, 0.4607], ["C", 0.3333, 0.5, 0.4607], ["C", 0.5, 0.8333, 0.4607], ["C", 0.5, 0.3333, 0.4607], ["C", 0.6667, 0.6667, 0.4607], ["C", 0.8333, 0.0, 0.4607], ["C", 0.6667, 0.1667, 0.4607], ["C", 0.8333, 0.5, 0.4607], ["C", 0.0, 0.8333, 0.4607], ["C", 0.0, 0.3333, 0.4607], ["Si", 0.1667, 0.6667, 0.4207], ["Si", 0.3333, 0.0, 0.4207], ["Si", 0.1667, 0.1667, 0.4207], ["Si", 0.3333, 0.5, 0.4207], ["Si", 0.5, 0.8333, 0.4207], ["Si", 0.5, 0.3333, 0.4207], ["Si", 0.6667, 0.6667, 0.4207], ["Si", 0.8333, 0.0, 0.4207], ["Si", 0.6667, 0.1667, 0.4207], ["Si", 0.8333, 0.5, 0.4207], ["Si", 0.0, 0.8333, 0.4207], ["Si", 0.0, 0.3333, 0.4207], ["C", 1.0, 0.5, 0.4074], ["C", 0.1667, 0.8333, 0.4074], ["C", 0.0, 0.0, 0.4074], ["C", 0.1667, 0.3333, 0.4074], ["C", 0.3333, 0.6667, 0.4074], ["C", 0.3333, 0.1667, 0.4074], ["C", 0.5, 0.5, 0.4074], ["C", 0.6667, 0.8333, 0.4074], ["C", 0.5, 1.0, 0.4074], ["C", 0.6667, 0.3333, 0.4074], ["C", 0.8333, 0.6667, 0.4074], ["C", 0.8333, 0.1667, 0.4074], ["Si", 1.0, 0.5, 0.3673], ["Si", 0.1667, 0.8333, 0.3673], ["Si", 0.0, 0.0, 0.3673], ["Si", 0.1667, 0.3333, 0.3673], ["Si", 0.3333, 0.6667, 0.3673], ["Si", 0.3333, 0.1667, 0.3673], ["Si", 0.5, 0.5, 0.3673], ["Si", 0.6667, 0.8333, 0.3673], ["Si", 0.5, 1.0, 0.3673], ["Si", 0.6667, 0.3333, 0.3673], ["Si", 0.8333, 0.6667, 0.3673], ["Si", 0.8333, 0.1667, 0.3673], ["C", 0.1667, 0.6667, 0.3539], ["C", 0.3333, 0.0, 0.3539], ["C", 0.1667, 0.1667, 0.3539], ["C", 0.3333, 0.5, 0.3539], ["C", 0.5, 0.8333, 0.3539], ["C", 0.5, 0.3333, 0.3539], ["C", 0.6667, 0.6667, 0.3539], ["C", 0.8333, 0.0, 0.3539], ["C", 0.6667, 0.1667, 0.3539], ["C", 0.8333, 0.5, 0.3539], ["C", 0.0, 0.8333, 0.3539], ["C", 0.0, 0.3333, 0.3539], ["H", 0.1667, 0.6667, 0.3313], ["H", 0.3333, 0.0, 0.3313], ["H", 0.1667, 0.1667, 0.3313], ["H", 0.3333, 0.5, 0.3313], ["H", 0.5, 0.8333, 0.3313], ["H", 0.5, 0.3333, 0.3313], ["H", 0.6667, 0.6667, 0.3313], ["H", 0.8333, 0.0, 0.3313], ["H", 0.6667, 0.1667, 0.3313], ["H", 0.8333, 0.5, 0.3313], ["H", 0.0, 0.8333, 0.3313], ["H", 0.0, 0.3333, 0.3313], ["Si", 0.9998, 0.5048, 0.0005], ["Si", 0.1663, 0.8354, 0.0005], ["Si", 0.9988, 0.0077, 1.0], ["Si", 0.1705, 0.3423, 0.0005], ["Si", 0.3317, 0.6635, 0.9999], ["Si", 0.3344, 0.1724, 0.9992], ["Si", 0.5006, 0.5005, 0.0002], ["Si", 0.6684, 0.8332, 0.0007], ["Si", 0.4977, 0.0041, 0.998], ["Si", 0.6661, 0.3378, 0.9996], ["Si", 0.8303, 0.6736, 0.9996], ["Si", 0.836, 0.1669, 0.0002], ["C", 0.1681, 0.6693, 0.0136], ["C", 0.3333, 0.0038, 0.0127], ["C", 0.1674, 0.1721, 0.0126], ["C", 0.3364, 0.503, 0.0143], ["C", 0.4991, 0.836, 0.0111], ["C", 0.5003, 0.3349, 0.014], ["C", 0.6644, 0.6669, 0.0143], ["C", 0.832, 0.0009, 0.0145], ["C", 0.6676, 0.169, 0.0116], ["C", 0.8328, 0.5056, 0.0125], ["C", 1.0, 0.8388, 0.0125], ["C", 0.0003, 0.3369, 0.0133], ["Si", 0.1671, 0.667, 0.0534], ["Si", 0.3337, 0.001, 0.053], ["Si", 0.167, 0.1678, 0.053], ["Si", 0.3341, 0.5004, 0.0537], ["Si", 0.4997, 0.834, 0.0526], ["Si", 0.5, 0.3336, 0.0534], ["Si", 0.6662, 0.6663, 0.0537], ["Si", 0.8332, 0.0, 0.0538], ["Si", 0.6665, 0.1668, 0.0527], ["Si", 0.8329, 0.5011, 0.053], ["Si", 0.9998, 0.8344, 0.053], ["Si", 0.0001, 0.3339, 0.0533], ["C", 0.1667, 0.5, 0.0666], ["C", 0.3333, 0.8333, 0.0666], ["C", 0.1667, 1.0, 0.0666], ["C", 0.3333, 0.3333, 0.0666], ["C", 0.5, 0.6667, 0.0666], ["C", 0.5, 0.1667, 0.0666], ["C", 0.6667, 0.5, 0.0666], ["C", 0.8333, 0.8333, 0.0666], ["C", 0.6667, 1.0, 0.0666], ["C", 0.8333, 0.3333, 0.0666], ["C", 0.0, 0.6667, 0.0666], ["C", 0.0, 0.1667, 0.0666], ["Si", 0.1667, 0.5, 0.1067], ["Si", 0.3333, 0.8333, 0.1067], ["Si", 0.1667, 1.0, 0.1067], ["Si", 0.3333, 0.3333, 0.1067], ["Si", 0.5, 0.6667, 0.1067], ["Si", 0.5, 0.1667, 0.1067], ["Si", 0.6667, 0.5, 0.1067], ["Si", 0.8333, 0.8333, 0.1067], ["Si", 0.6667, 1.0, 0.1067], ["Si", 0.8333, 0.3333, 0.1067], ["Si", 0.0, 0.6667, 0.1067], ["Si", 0.0, 0.1667, 0.1067], ["C", 0.1667, 0.6667, 0.1201], ["C", 0.3333, 0.0, 0.1201], ["C", 0.1667, 0.1667, 0.1201], ["C", 0.3333, 0.5, 0.1201], ["C", 0.5, 0.8333, 0.1201], ["C", 0.5, 0.3333, 0.1201], ["C", 0.6667, 0.6667, 0.1201], ["C", 0.8333, 0.0, 0.1201], ["C", 0.6667, 0.1667, 0.1201], ["C", 0.8333, 0.5, 0.1201], ["C", 0.0, 0.8333, 0.1201], ["C", 0.0, 0.3333, 0.1201], ["Si", 0.1667, 0.6667, 0.1601], ["Si", 0.3333, 0.0, 0.1601], ["Si", 0.1667, 0.1667, 0.1601], ["Si", 0.3333, 0.5, 0.1601], ["Si", 0.5, 0.8333, 0.1601], ["Si", 0.5, 0.3333, 0.1601], ["Si", 0.6667, 0.6667, 0.1601], ["Si", 0.8333, 0.0, 0.1601], ["Si", 0.6667, 0.1667, 0.1601], ["Si", 0.8333, 0.5, 0.1601], ["Si", 0.0, 0.8333, 0.1601], ["Si", 0.0, 0.3333, 0.1601], ["C", 1.0, 0.5, 0.1733], ["C", 0.1667, 0.8333, 0.1733], ["C", 0.0, 0.0, 0.1733], ["C", 0.1667, 0.3333, 0.1733], ["C", 0.3333, 0.6667, 0.1733], ["C", 0.3333, 0.1667, 0.1733], ["C", 0.5, 0.5, 0.1733], ["C", 0.6667, 0.8333, 0.1733], ["C", 0.5, 1.0, 0.1733], ["C", 0.6667, 0.3333, 0.1733], ["C", 0.8333, 0.6667, 0.1733], ["C", 0.8333, 0.1667, 0.1733], ["Si", 1.0, 0.5, 0.2134], ["Si", 0.1667, 0.8333, 0.2134], ["Si", 0.0, 0.0, 0.2134], ["Si", 0.1667, 0.3333, 0.2134], ["Si", 0.3333, 0.6667, 0.2134], ["Si", 0.3333, 0.1667, 0.2134], ["Si", 0.5, 0.5, 0.2134], ["Si", 0.6667, 0.8333, 0.2134], ["Si", 0.5, 1.0, 0.2134], ["Si", 0.6667, 0.3333, 0.2134], ["Si", 0.8333, 0.6667, 0.2134], ["Si", 0.8333, 0.1667, 0.2134], ["C", 0.1667, 0.6667, 0.2268], ["C", 0.3333, 0.0, 0.2268], ["C", 0.1667, 0.1667, 0.2268], ["C", 0.3333, 0.5, 0.2268], ["C", 0.5, 0.8333, 0.2268], ["C", 0.5, 0.3333, 0.2268], ["C", 0.6667, 0.6667, 0.2268], ["C", 0.8333, 0.0, 0.2268], ["C", 0.6667, 0.1667, 0.2268], ["C", 0.8333, 0.5, 0.2268], ["C", 0.0, 0.8333, 0.2268], ["C", 0.0, 0.3333, 0.2268], ["H", 0.1667, 0.6667, 0.2495], ["H", 0.3333, 0.0, 0.2495], ["H", 0.1667, 0.1667, 0.2495], ["H", 0.3333, 0.5, 0.2495], ["H", 0.5, 0.8333, 0.2495], ["H", 0.5, 0.3333, 0.2495], ["H", 0.6667, 0.6667, 0.2495], ["H", 0.8333, 0.0, 0.2495], ["H", 0.6667, 0.1667, 0.2495], ["H", 0.8333, 0.5, 0.2495], ["H", 0.0, 0.8333, 0.2495], ["H", 0.0, 0.3333, 0.2495], ["O", 0.1395, 0.2173, 0.8459], ["O", 0.6918, 0.6839, 0.653], ["O", 0.2638, 0.778, 0.8465], ["O", 0.6926, 0.1066, 0.8931], ["O", 0.326, 0.1912, 0.7203], ["B", 0.4259, 0.0101, 0.938], ["Hf", 0.671, 0.6604, 0.8893], ["O", 0.3061, 0.1642, 0.6167], ["O", 0.4974, 0.1163, 0.8709], ["B", 0.6493, 0.3313, 0.6456], ["O", 0.6357, 0.8436, 0.6146], ["O", 0.6844, 0.8246, 0.9664], ["O", 0.6884, 0.0186, 0.6511], ["B", 0.6699, 0.4295, 0.8766], ["O", 0.8239, 0.8025, 0.694], ["O", 0.4661, 0.3623, 0.7783], ["B", 0.9804, 0.7663, 0.6281], ["O", 0.9896, 0.0285, 0.9656], ["O", 0.6728, 0.7509, 0.8527], ["O", 0.4644, 0.8201, 0.6539], ["O", 0.8175, 0.6936, 0.9652], ["O", 0.8989, 0.1197, 0.8298], ["Hf", 0.6088, 0.6115, 0.8225], ["B", 0.9365, 0.107, 0.9516], ["O", 0.0026, 0.5141, 0.9665], ["B", 0.3933, 0.0842, 0.8047], ["O", 0.1002, 0.7446, 0.8088], ["B", 0.1883, 0.7947, 0.9402], ["O", 0.6121, 0.7477, 0.7826], ["O", 0.7262, 0.1357, 0.7191], ["O", 0.3398, 0.9397, 0.8079], ["O", 0.3165, 0.6338, 0.9653], ["O", 0.1699, 0.3326, 0.615], ["B", 0.9663, 0.6198, 0.721], ["O", 0.4828, 0.1477, 0.7813], ["O", 0.4036, 0.4744, 0.8257], ["O", 0.4655, 0.5521, 0.7521], ["O", 0.246, 0.3406, 0.7623], ["O", 0.7883, 0.4159, 0.8698], ["B", 0.9534, 0.3416, 0.7636], ["O", 0.362, 0.1627, 0.8229], ["O", 0.1179, 0.8159, 0.6164], ["O", 0.3129, 0.8901, 0.9261], ["O", 0.2391, 0.4943, 0.9228], ["O", 0.0387, 0.59, 0.8653], ["B", 0.1653, 0.3442, 0.7399], ["O", 0.8588, 0.659, 0.8774], ["B", 0.1863, 0.6616, 0.8644], ["B", 0.2316, 0.8217, 0.8217], ["B", 0.5919, 0.6758, 0.7561], ["O", 0.8573, 0.674, 0.6133], ["O", 0.6145, 0.3231, 0.7464], ["B", 0.1783, 0.5989, 0.627], ["O", 0.3458, 0.1877, 0.9649], ["O", 0.6666, 0.3152, 0.6173], ["B", 0.6198, 0.5506, 0.6402], ["O", 0.1826, 0.3703, 0.966], ["B", 0.3437, 0.0752, 0.7135], ["O", 0.6658, 0.0978, 0.8427], ["B", 0.0104, 0.2111, 0.8478], ["B", 0.3921, 0.4165, 0.7644], ["B", 0.4385, 0.1506, 0.893], ["B", 0.7544, 0.0655, 0.8276], ["Hf", 0.1367, 0.1653, 0.6384], ["O", 0.2327, 0.1951, 0.6755], ["O", 0.6833, 0.9622, 0.807], ["B", 0.2454, 0.2304, 0.7029], ["O", 0.0908, 0.6724, 0.9267], ["B", 0.7143, 0.7931, 0.7105], ["O", 0.091, 0.6862, 0.7049], ["B", 0.5721, 0.911, 0.63], ["B", 0.2096, 0.8151, 0.7042], ["B", 0.5208, 0.277, 0.7687], ["Hf", 0.347, 0.2956, 0.8481], ["B", 0.9999, 0.5381, 0.9381], ["O", 0.8587, 0.4912, 0.7105], ["O", 0.661, 0.2513, 0.6674], ["O", 0.9599, 0.1379, 0.924], ["O", 0.184, 0.3081, 0.7133], ["Hf", 0.5082, 0.3418, 0.9411], ["O", 0.1635, 0.8315, 0.9663], ["O", 0.9901, 0.2919, 0.8674], ["O", 0.8541, 0.1571, 0.9658], ["O", 0.9586, 0.6747, 0.7463], ["Hf", 0.6867, 0.303, 0.7098], ["O", 0.0643, 0.3852, 0.7446], ["B", 0.9035, 0.564, 0.8712], ["O", 0.7553, 0.7742, 0.9233], ["O", 0.9573, 0.7925, 0.6557], ["Hf", 0.5704, 0.9773, 0.6875], ["O", 0.3317, 0.8226, 0.6899], ["O", 0.8482, 0.1961, 0.7643], ["O", 0.657, 0.3435, 0.965], ["O", 0.6327, 0.4425, 0.9046], ["O", 0.4762, 0.0939, 0.7066], ["O", 0.0417, 0.5204, 0.6158], ["O", 0.489, 0.0116, 0.9632], ["O", 0.2669, 0.6177, 0.8794], ["Hf", 0.9365, 0.6139, 0.7858], ["O", 0.8376, 0.1682, 0.6146], ["B", 0.8329, 0.1127, 0.641], ["O", 0.9467, 0.1388, 0.6563], ["B", 0.8223, 0.7572, 0.6667], ["O", 0.9991, 0.996, 0.6138], ["O", 0.3662, 0.2225, 0.8897], ["O", 0.9153, 0.4263, 0.9214], ["O", 0.9373, 0.4321, 0.7809], ["O", 0.4782, 0.1368, 0.9216], ["B", 0.7535, 0.7642, 0.9516], ["B", 0.3246, 0.5696, 0.8994], ["B", 0.6592, 0.8991, 0.7822], ["O", 0.6629, 0.9588, 0.7561], ["O", 0.5897, 0.4559, 0.8566], ["O", 0.4563, 0.5805, 0.8968], ["O", 0.5303, 0.5195, 0.6171], ["O", 0.7599, 0.5926, 0.8019], ["O", 0.6992, 0.7333, 0.7369], ["O", 0.2235, 0.939, 0.7149], ["B", 0.6213, 0.1047, 0.8694], ["O", 0.6277, 0.8475, 0.7029], ["O", 0.1984, 0.6423, 0.6551], ["Hf", 0.8915, 0.252, 0.9031], ["O", 0.5005, 0.4917, 0.9654], ["B", 0.7474, 0.0988, 0.7468], ["B", 0.325, 0.752, 0.664], ["B", 0.2508, 0.5005, 0.9514], ["O", 0.3051, 0.6509, 0.6125], ["O", 0.5065, 0.9789, 0.6151], ["O", 0.6275, 0.4419, 0.6548]]}, "structure_after_r2scan": {"lattice_angstrom": [[9.228, 5.328, 0.0], [-9.228, 5.328, 0.0], [0.0, 0.0, 47.189]], "sites_fractional": [["Si", 0.0048, 0.5004, 0.5806], ["Si", 0.159, 0.8302, 0.5808], ["Si", 0.9978, 0.9974, 0.5794], ["Si", 0.1674, 0.3315, 0.5809], ["Si", 0.3289, 0.6633, 0.5779], ["Si", 0.3289, 0.1654, 0.5826], ["Si", 0.505, 0.5035, 0.5822], ["Si", 0.6619, 0.8339, 0.5802], ["Si", 0.4987, 0.9943, 0.5812], ["Si", 0.6658, 0.3293, 0.5824], ["Si", 0.8369, 0.6668, 0.5785], ["Si", 0.8331, 0.1645, 0.5809], ["C", 0.1641, 0.6676, 0.5662], ["C", 0.3316, 0.9979, 0.5697], ["C", 0.1653, 0.1654, 0.5668], ["C", 0.3358, 0.4983, 0.5678], ["C", 0.4959, 0.8299, 0.5662], ["C", 0.5003, 0.3329, 0.5694], ["C", 0.6686, 0.6686, 0.5679], ["C", 0.831, 0.9984, 0.5673], ["C", 0.6651, 0.1641, 0.5683], ["C", 0.8332, 0.4956, 0.5683], ["C", 0.9992, 0.8333, 0.5657], ["C", 0.0, 0.3322, 0.5679], ["Si", 0.1658, 0.6672, 0.5269], ["Si", 0.3328, 0.9994, 0.5283], ["Si", 0.1665, 0.1666, 0.5274], ["Si", 0.3342, 0.499, 0.5275], ["Si", 0.4992, 0.8329, 0.5269], ["Si", 0.4998, 0.3331, 0.5284], ["Si", 0.6668, 0.6672, 0.5275], ["Si", 0.8329, 0.9998, 0.5274], ["Si", 0.6662, 0.1663, 0.5279], ["Si", 0.8333, 0.4984, 0.5277], ["Si", 0.0003, 0.8337, 0.5266], ["Si", 0.9998, 0.3329, 0.5276], ["C", 0.1667, 0.5, 0.5142], ["C", 0.3333, 0.8333, 0.5142], ["C", 0.1667, 1.0, 0.5142], ["C", 0.3333, 0.3333, 0.5142], ["C", 0.5, 0.6667, 0.5142], ["C", 0.5, 0.1667, 0.5142], ["C", 0.6667, 0.5, 0.5142], ["C", 0.8333, 0.8333, 0.5142], ["C", 0.6667, 1.0, 0.5142], ["C", 0.8333, 0.3333, 0.5142], ["C", 0.0, 0.6667, 0.5142], ["C", 0.0, 0.1667, 0.5142], ["Si", 0.1667, 0.5, 0.474], ["Si", 0.3333, 0.8333, 0.474], ["Si", 0.1667, 1.0, 0.474], ["Si", 0.3333, 0.3333, 0.474], ["Si", 0.5, 0.6667, 0.474], ["Si", 0.5, 0.1667, 0.474], ["Si", 0.6667, 0.5, 0.474], ["Si", 0.8333, 0.8333, 0.474], ["Si", 0.6667, 1.0, 0.474], ["Si", 0.8333, 0.3333, 0.474], ["Si", 0.0, 0.6667, 0.474], ["Si", 0.0, 0.1667, 0.474], ["C", 0.1667, 0.6667, 0.4607], ["C", 0.3333, 0.0, 0.4607], ["C", 0.1667, 0.1667, 0.4607], ["C", 0.3333, 0.5, 0.4607], ["C", 0.5, 0.8333, 0.4607], ["C", 0.5, 0.3333, 0.4607], ["C", 0.6667, 0.6667, 0.4607], ["C", 0.8333, 0.0, 0.4607], ["C", 0.6667, 0.1667, 0.4607], ["C", 0.8333, 0.5, 0.4607], ["C", 0.0, 0.8333, 0.4607], ["C", 0.0, 0.3333, 0.4607], ["Si", 0.1667, 0.6667, 0.4207], ["Si", 0.3333, 0.0, 0.4207], ["Si", 0.1667, 0.1667, 0.4207], ["Si", 0.3333, 0.5, 0.4207], ["Si", 0.5, 0.8333, 0.4207], ["Si", 0.5, 0.3333, 0.4207], ["Si", 0.6667, 0.6667, 0.4207], ["Si", 0.8333, 0.0, 0.4207], ["Si", 0.6667, 0.1667, 0.4207], ["Si", 0.8333, 0.5, 0.4207], ["Si", 0.0, 0.8333, 0.4207], ["Si", 0.0, 0.3333, 0.4207], ["C", 1.0, 0.5, 0.4074], ["C", 0.1667, 0.8333, 0.4074], ["C", 0.0, 0.0, 0.4074], ["C", 0.1667, 0.3333, 0.4074], ["C", 0.3333, 0.6667, 0.4074], ["C", 0.3333, 0.1667, 0.4074], ["C", 0.5, 0.5, 0.4074], ["C", 0.6667, 0.8333, 0.4074], ["C", 0.5, 1.0, 0.4074], ["C", 0.6667, 0.3333, 0.4074], ["C", 0.8333, 0.6667, 0.4074], ["C", 0.8333, 0.1667, 0.4074], ["Si", 1.0, 0.5, 0.3673], ["Si", 0.1667, 0.8333, 0.3673], ["Si", 0.0, 0.0, 0.3673], ["Si", 0.1667, 0.3333, 0.3673], ["Si", 0.3333, 0.6667, 0.3673], ["Si", 0.3333, 0.1667, 0.3673], ["Si", 0.5, 0.5, 0.3673], ["Si", 0.6667, 0.8333, 0.3673], ["Si", 0.5, 1.0, 0.3673], ["Si", 0.6667, 0.3333, 0.3673], ["Si", 0.8333, 0.6667, 0.3673], ["Si", 0.8333, 0.1667, 0.3673], ["C", 0.1667, 0.6667, 0.3539], ["C", 0.3333, 0.0, 0.3539], ["C", 0.1667, 0.1667, 0.3539], ["C", 0.3333, 0.5, 0.3539], ["C", 0.5, 0.8333, 0.3539], ["C", 0.5, 0.3333, 0.3539], ["C", 0.6667, 0.6667, 0.3539], ["C", 0.8333, 0.0, 0.3539], ["C", 0.6667, 0.1667, 0.3539], ["C", 0.8333, 0.5, 0.3539], ["C", 0.0, 0.8333, 0.3539], ["C", 0.0, 0.3333, 0.3539], ["H", 0.1667, 0.6667, 0.3313], ["H", 0.3333, 0.0, 0.3313], ["H", 0.1667, 0.1667, 0.3313], ["H", 0.3333, 0.5, 0.3313], ["H", 0.5, 0.8333, 0.3313], ["H", 0.5, 0.3333, 0.3313], ["H", 0.6667, 0.6667, 0.3313], ["H", 0.8333, 0.0, 0.3313], ["H", 0.6667, 0.1667, 0.3313], ["H", 0.8333, 0.5, 0.3313], ["H", 0.0, 0.8333, 0.3313], ["H", 0.0, 0.3333, 0.3313], ["Si", 0.9994, 0.5024, 0.0008], ["Si", 0.1664, 0.8331, 0.0004], ["Si", 0.9993, 0.0051, 0.0002], ["Si", 0.1699, 0.3396, 0.0011], ["Si", 0.3316, 0.6614, 0.0003], ["Si", 0.3345, 0.1692, 0.9993], ["Si", 0.5007, 0.498, 0.0002], ["Si", 0.6689, 0.8312, 0.0005], ["Si", 0.4986, 0.0008, 0.9988], ["Si", 0.6665, 0.3352, 0.9997], ["Si", 0.831, 0.6712, 1.0], ["Si", 0.8366, 0.1651, 0.0002], ["C", 0.168, 0.6675, 0.0136], ["C", 0.3333, 0.001, 0.0127], ["C", 0.1679, 0.1699, 0.0127], ["C", 0.3367, 0.5009, 0.0144], ["C", 0.4998, 0.8333, 0.0113], ["C", 0.5004, 0.3327, 0.0139], ["C", 0.6645, 0.665, 0.0142], ["C", 0.832, 0.9989, 0.0144], ["C", 0.6681, 0.1669, 0.0117], ["C", 0.8328, 0.5034, 0.0127], ["C", 0.0007, 0.8368, 0.0125], ["C", 0.0001, 0.3351, 0.0134], ["Si", 0.1671, 0.6668, 0.0534], ["Si", 0.3336, 0.0005, 0.053], ["Si", 0.1671, 0.1673, 0.0531], ["Si", 0.3343, 0.5001, 0.0538], ["Si", 0.4998, 0.8332, 0.0527], ["Si", 0.4999, 0.3332, 0.0534], ["Si", 0.6659, 0.6658, 0.0536], ["Si", 0.833, 0.9996, 0.0537], ["Si", 0.6668, 0.1665, 0.0527], ["Si", 0.8327, 0.5007, 0.0531], ["Si", 0.9999, 0.8341, 0.053], ["Si", 0.9999, 0.3335, 0.0534], ["C", 0.1667, 0.5, 0.0666], ["C", 0.3333, 0.8333, 0.0666], ["C", 0.1667, 1.0, 0.0666], ["C", 0.3333, 0.3333, 0.0666], ["C", 0.5, 0.6667, 0.0666], ["C", 0.5, 0.1667, 0.0666], ["C", 0.6667, 0.5, 0.0666], ["C", 0.8333, 0.8333, 0.0666], ["C", 0.6667, 1.0, 0.0666], ["C", 0.8333, 0.3333, 0.0666], ["C", 0.0, 0.6667, 0.0666], ["C", 0.0, 0.1667, 0.0666], ["Si", 0.1667, 0.5, 0.1067], ["Si", 0.3333, 0.8333, 0.1067], ["Si", 0.1667, 1.0, 0.1067], ["Si", 0.3333, 0.3333, 0.1067], ["Si", 0.5, 0.6667, 0.1067], ["Si", 0.5, 0.1667, 0.1067], ["Si", 0.6667, 0.5, 0.1067], ["Si", 0.8333, 0.8333, 0.1067], ["Si", 0.6667, 1.0, 0.1067], ["Si", 0.8333, 0.3333, 0.1067], ["Si", 0.0, 0.6667, 0.1067], ["Si", 0.0, 0.1667, 0.1067], ["C", 0.1667, 0.6667, 0.1201], ["C", 0.3333, 0.0, 0.1201], ["C", 0.1667, 0.1667, 0.1201], ["C", 0.3333, 0.5, 0.1201], ["C", 0.5, 0.8333, 0.1201], ["C", 0.5, 0.3333, 0.1201], ["C", 0.6667, 0.6667, 0.1201], ["C", 0.8333, 0.0, 0.1201], ["C", 0.6667, 0.1667, 0.1201], ["C", 0.8333, 0.5, 0.1201], ["C", 0.0, 0.8333, 0.1201], ["C", 0.0, 0.3333, 0.1201], ["Si", 0.1667, 0.6667, 0.1601], ["Si", 0.3333, 0.0, 0.1601], ["Si", 0.1667, 0.1667, 0.1601], ["Si", 0.3333, 0.5, 0.1601], ["Si", 0.5, 0.8333, 0.1601], ["Si", 0.5, 0.3333, 0.1601], ["Si", 0.6667, 0.6667, 0.1601], ["Si", 0.8333, 0.0, 0.1601], ["Si", 0.6667, 0.1667, 0.1601], ["Si", 0.8333, 0.5, 0.1601], ["Si", 0.0, 0.8333, 0.1601], ["Si", 0.0, 0.3333, 0.1601], ["C", 1.0, 0.5, 0.1733], ["C", 0.1667, 0.8333, 0.1733], ["C", 0.0, 0.0, 0.1733], ["C", 0.1667, 0.3333, 0.1733], ["C", 0.3333, 0.6667, 0.1733], ["C", 0.3333, 0.1667, 0.1733], ["C", 0.5, 0.5, 0.1733], ["C", 0.6667, 0.8333, 0.1733], ["C", 0.5, 1.0, 0.1733], ["C", 0.6667, 0.3333, 0.1733], ["C", 0.8333, 0.6667, 0.1733], ["C", 0.8333, 0.1667, 0.1733], ["Si", 1.0, 0.5, 0.2134], ["Si", 0.1667, 0.8333, 0.2134], ["Si", 0.0, 0.0, 0.2134], ["Si", 0.1667, 0.3333, 0.2134], ["Si", 0.3333, 0.6667, 0.2134], ["Si", 0.3333, 0.1667, 0.2134], ["Si", 0.5, 0.5, 0.2134], ["Si", 0.6667, 0.8333, 0.2134], ["Si", 0.5, 1.0, 0.2134], ["Si", 0.6667, 0.3333, 0.2134], ["Si", 0.8333, 0.6667, 0.2134], ["Si", 0.8333, 0.1667, 0.2134], ["C", 0.1667, 0.6667, 0.2268], ["C", 0.3333, 0.0, 0.2268], ["C", 0.1667, 0.1667, 0.2268], ["C", 0.3333, 0.5, 0.2268], ["C", 0.5, 0.8333, 0.2268], ["C", 0.5, 0.3333, 0.2268], ["C", 0.6667, 0.6667, 0.2268], ["C", 0.8333, 0.0, 0.2268], ["C", 0.6667, 0.1667, 0.2268], ["C", 0.8333, 0.5, 0.2268], ["C", 0.0, 0.8333, 0.2268], ["C", 0.0, 0.3333, 0.2268], ["H", 0.1667, 0.6667, 0.2495], ["H", 0.3333, 0.0, 0.2495], ["H", 0.1667, 0.1667, 0.2495], ["H", 0.3333, 0.5, 0.2495], ["H", 0.5, 0.8333, 0.2495], ["H", 0.5, 0.3333, 0.2495], ["H", 0.6667, 0.6667, 0.2495], ["H", 0.8333, 0.0, 0.2495], ["H", 0.6667, 0.1667, 0.2495], ["H", 0.8333, 0.5, 0.2495], ["H", 0.0, 0.8333, 0.2495], ["H", 0.0, 0.3333, 0.2495], ["O", 0.1416, 0.18, 0.8462], ["O", 0.702, 0.6887, 0.6522], ["O", 0.2713, 0.762, 0.8491], ["O", 0.7016, 0.0896, 0.8935], ["O", 0.3298, 0.1449, 0.7181], ["B", 0.4321, 0.0015, 0.9388], ["Hf", 0.6822, 0.6377, 0.8904], ["O", 0.3084, 0.1639, 0.6165], ["O", 0.505, 0.0971, 0.8717], ["B", 0.6551, 0.341, 0.6452], ["O", 0.6399, 0.8439, 0.6144], ["O", 0.6855, 0.8207, 0.9661], ["O", 0.6875, 0.0104, 0.6526], ["B", 0.6799, 0.4052, 0.8772], ["O", 0.8243, 0.7436, 0.6963], ["O", 0.4837, 0.3313, 0.7782], ["B", 0.9844, 0.76, 0.6276], ["O", 0.9909, 0.0249, 0.9657], ["O", 0.6755, 0.7171, 0.8531], ["O", 0.4657, 0.8029, 0.6534], ["O", 0.8182, 0.6893, 0.9655], ["O", 0.8965, 0.0766, 0.8325], ["Hf", 0.6133, 0.5738, 0.8236], ["B", 0.9387, 0.1039, 0.9519], ["O", 0.9993, 0.5086, 0.9668], ["B", 0.4014, 0.0506, 0.8045], ["O", 0.1055, 0.7131, 0.8113], ["B", 0.1921, 0.7889, 0.9407], ["O", 0.6157, 0.7085, 0.7838], ["O", 0.7302, 0.0915, 0.7197], ["O", 0.3448, 0.9058, 0.8078], ["O", 0.317, 0.63, 0.9655], ["O", 0.1683, 0.3275, 0.6155], ["B", 0.9831, 0.5714, 0.7262], ["O", 0.4923, 0.1119, 0.7812], ["O", 0.407, 0.4373, 0.8253], ["O", 0.4522, 0.5112, 0.7558], ["O", 0.2495, 0.2815, 0.7643], ["O", 0.8011, 0.3927, 0.8711], ["B", 0.95, 0.2953, 0.7676], ["O", 0.369, 0.1301, 0.8222], ["O", 0.121, 0.8122, 0.6159], ["O", 0.3182, 0.8827, 0.9268], ["O", 0.2511, 0.4885, 0.9236], ["O", 0.0533, 0.5646, 0.8687], ["B", 0.162, 0.284, 0.7432], ["O", 0.8711, 0.6361, 0.8784], ["B", 0.2008, 0.6421, 0.8665], ["B", 0.238, 0.7949, 0.8234], ["B", 0.5853, 0.6293, 0.758], ["O", 0.8602, 0.6718, 0.6129], ["O", 0.6132, 0.279, 0.7443], ["B", 0.1761, 0.5937, 0.6266], ["O", 0.3472, 0.1813, 0.9648], ["O", 0.6721, 0.3204, 0.6172], ["B", 0.6202, 0.5558, 0.6393], ["O", 0.1828, 0.366, 0.9664], ["B", 0.352, 0.0323, 0.7118], ["O", 0.6588, 0.0522, 0.8437], ["B", 0.013, 0.1756, 0.8488], ["B", 0.3937, 0.3725, 0.7664], ["B", 0.4476, 0.1343, 0.8939], ["B", 0.7524, 0.0236, 0.8293], ["Hf", 0.1378, 0.158, 0.6379], ["O", 0.223, 0.1554, 0.6753], ["O", 0.6883, 0.9256, 0.8075], ["B", 0.2414, 0.1828, 0.7029], ["O", 0.0975, 0.6652, 0.927], ["B", 0.7138, 0.7363, 0.712], ["O", 0.1176, 0.6345, 0.7135], ["B", 0.5736, 0.9071, 0.6295], ["B", 0.2271, 0.7661, 0.7087], ["B", 0.5291, 0.2395, 0.7678], ["Hf", 0.3494, 0.2597, 0.8477], ["B", 0.0048, 0.5314, 0.9385], ["O", 0.88, 0.4437, 0.7148], ["O", 0.6767, 0.2703, 0.6674], ["O", 0.9644, 0.1343, 0.9241], ["O", 0.1763, 0.2516, 0.716], ["Hf", 0.5065, 0.334, 0.9415], ["O", 0.163, 0.8282, 0.9661], ["O", 0.9987, 0.2666, 0.8668], ["O", 0.8565, 0.1546, 0.9658], ["O", 0.9623, 0.6296, 0.7499], ["Hf", 0.6999, 0.2669, 0.7089], ["O", 0.0593, 0.3194, 0.7495], ["B", 0.9173, 0.5413, 0.8734], ["O", 0.7538, 0.7617, 0.9231], ["O", 0.9633, 0.7781, 0.6559], ["Hf", 0.577, 0.9284, 0.6895], ["O", 0.3454, 0.7701, 0.6938], ["O", 0.8258, 0.1611, 0.7669], ["O", 0.6567, 0.3391, 0.9651], ["O", 0.6429, 0.4227, 0.9046], ["O", 0.4849, 0.0539, 0.7035], ["O", 0.0399, 0.5178, 0.6156], ["O", 0.4929, 0.0031, 0.9639], ["O", 0.2913, 0.6022, 0.8789], ["Hf", 0.943, 0.5727, 0.7895], ["O", 0.8337, 0.1601, 0.6154], ["B", 0.8327, 0.107, 0.6416], ["O", 0.9473, 0.1336, 0.6569], ["B", 0.8282, 0.7356, 0.6672], ["O", 0.0002, 0.9917, 0.6139], ["O", 0.3712, 0.2017, 0.8896], ["O", 0.9266, 0.419, 0.9213], ["O", 0.9536, 0.3956, 0.7853], ["O", 0.4882, 0.1275, 0.9223], ["B", 0.7532, 0.7577, 0.9518], ["B", 0.3387, 0.549, 0.9002], ["B", 0.6622, 0.8589, 0.7831], ["O", 0.6672, 0.9163, 0.7566], ["O", 0.5988, 0.4233, 0.8562], ["O", 0.464, 0.5447, 0.8982], ["O", 0.5292, 0.5276, 0.6168], ["O", 0.7663, 0.5551, 0.8039], ["O", 0.6885, 0.6721, 0.7381], ["O", 0.2368, 0.8934, 0.7158], ["B", 0.6243, 0.0775, 0.8702], ["O", 0.6328, 0.7951, 0.7033], ["O", 0.1983, 0.6278, 0.6555], ["Hf", 0.8984, 0.2451, 0.9021], ["O", 0.5001, 0.486, 0.9652], ["B", 0.7439, 0.0588, 0.7479], ["B", 0.3298, 0.7248, 0.6648], ["B", 0.2559, 0.4962, 0.9523], ["O", 0.303, 0.6493, 0.6122], ["O", 0.5071, 0.975, 0.6157], ["O", 0.6231, 0.4447, 0.6536]]}, "definitions": "The barrier for holes is the channel's valence edge less the insulator's, and that for electrons is the insulator's conduction edge less the channel's. By our own rule, the glass's valence edge passes over one filled level for every 20 anions, which in oxides usually puts it 0.2 to 0.7 eV under the highest, and with nitrogen can put it further. Its conduction edge passes over up to as many empty levels that are spread over fewer than ten atoms.", "run_times": ["r²SCAN and HSE06 on the channel's crystal (8 atoms): 8 s on 16 vCPUs (Intel Xeon).", "melt, quench and vibrations of the glass with PET-MAD, 6 runs (117 atoms): 2,475 to 3,810 s each on 4 vCPUs (AMD EPYC).", "r²SCAN relaxation of the glass in the DFT code, 6 runs (117 atoms): 193 to 796 s each on 16 vCPUs (AMD EPYC).", "levels of the glass in the DFT code, once with HSE06 and twice with dielectric-dependent PBE0, 6 runs (117 atoms): 282 to 565 s each on 16 vCPUs (AMD EPYC, Intel Xeon).", "melt and quench of the insulator on the channel with PET-MAD, 10 runs (297 atoms): 1,082 to 5,995 s each on 16 vCPUs (AMD EPYC).", "r²SCAN relaxation of the stack in the DFT code, 10 runs (393 atoms): 210 to 457 s each on 16 vCPUs (AMD EPYC, Intel Xeon)."]}